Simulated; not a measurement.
{"property": "hyperfine couplings of a paramagnetic defect, as ESR and ENDOR would see them", "host": "α-Al₂O₃", "formula": "Al2O3", "defect": "Ge on a site of Al next to an interstitial O", "symbol": "Ge_Al–O_i", "charge": 0, "spin_S": "1/2", "method": "Every coupling is calculated by DFT, and not measured, in the plane-wave PAW program VASP 6.6.1 (a patched build), with the tensors as in Szász, Hornos, Marsman and Gali (Phys. Rev. B 88, 075202). Each is under its method's name: the screened hybrid HSE06; DD-PBE0, an unscreened hybrid with a share of 1/ε∞ = 0.322 of exact exchange (with ε∞ from r²SCAN in our DFT code); the meta-GGA r²SCAN; or the GGA PBEsol. With less exact exchange a trapped carrier tends to spread further. The cell has 190 sites, on r²SCAN's lattice from our DFT code, with the Γ point alone, a cutoff of 400 eV and the PAW files Al_GW, Ge_d_GW and O. The starting structure and the spin came from an earlier search over sites, shapes and spins, in r²SCAN and HSE06 in our DFT code. HSE06 relaxed it at that spin, aiming at forces under 0.05 eV/Å. Each method was then made self-consistent at that one structure and spin, from HSE06's orbitals. The contact term includes VASP's perturbative term for the core's polarisation at O, which VASP finds with a GGA's potential in every method. It leaves out the frozen core's polarisation at Al and Ge. The calculation is scalar-relativistic, with no spin–orbit coupling, and so has no g shift and no orbital term. It has no vibrations either. Nuclear spins, moments and abundances are from EasySpin's table, after Stone (IAEA INDC(NDS)-0658 and 0650).", "lab_check": "For nuclei other than transition-metal guests' own, the method passed its check against 73 measured couplings of 45 centres: HSE06's median error in a coupling's size was 7%, with 65 within 30%. DD-PBE0's was 7%, r²SCAN's 10% and PBEsol's 19%. HSE06's median error in 16 measured quadrupole couplings' sizes was 8%, and 58 of 71 centres had the point group of their source's model. Signs weren't checked, and many of the measured values were read from abstracts or from others' tables. Another 8 measured centres have no finished calculation.", "known_error": "In tests in HSE06 on a few centres, the largest coupling of the atom with the most spin changed by up to 7% in a cell twice as large (5 centres, in SiC, AlN, Si₃N₄ and HfO₂), by up to 3% with a higher cutoff and finer grids (9 centres), and by under 1% when relaxed further (10). In the first two of those tests, weaker couplings changed by up to 11% and 6%. All of those were at the Γ point. For five more centres in smaller cells of InGaZnO₄, In₂O₃ and ZnO, three of them at a mean-value point, the higher cutoff and finer grids changed none by over 4%. In narrower gaps the spin reaches further, and the errors are larger: for Se⁺ in Si, in PBEsol, 512 sites on a mesh changed the nearest Si's coupling by about 20%, and a weaker one by over a factor of two. Each PAW file was tested on a few small radicals or free ions, against all-electron X2C in PySCF in the same functional, with the coupling's operator by our own code. Each isotope below has VASP's error in a for the worst test with s-like spin, and for the worst with pure p or d spin, whose a comes from polarisation alone, where there was such a test. Those errors are percentages of the all-electron HSE06 value, and a positive one lies on the side away from zero. With p or d spin, much of r²SCAN's and PBEsol's difference from HSE06 in a is this error in the core's treatment, so b and the atoms' spins compare the functionals more fairly. The field gradients weren't tested in that way. Quadrupole couplings of B, Zn, Ga, Ge and In may be somewhat off. Searching 61 defects again, with three times the random moves, found a lower state at 7 of their 183 stable charges (4%).", "definitions": "Couplings are for H = S·A·I, with the state's whole spin S, and include the sign of the isotope's magnetic moment. The isotropic part a is the contact term. The axial part b is half of the dipolar principal value of largest size, so an axial tensor has a + 2b along its axis and a − b across it. At g = 2, 28.0 MHz splits a line by 1 mT. Vzz is the electric field gradient's principal value of largest size, and η is |Vxx − Vyy|/|Vzz|. In the methods other than HSE06, b and Vzz are from the principal values whose axes lie nearest to HSE06's. An atom's spin is the net spin, in electrons, of all the space that is nearer to it than to any other atom, so a vacancy's is shared among its neighbours. The parts by angular momentum are those within its PAW sphere, which misses much of a diffuse orbital and can take in some of a neighbour's. Places are in Å from the defect's middle. They and the axes are in the Cartesian frame of the primitive cell below. A small v is a vacancy.", "notes": ["In the search this charge was never the lowest, at any Fermi level in the gap, so it would be seen only out of equilibrium, as after light or irradiation.", "The quadrupole coupling of Al may be somewhat too small, through its PAW file."], "structure_in_HSE06": {"in_words": "One Ge lies on a 6-fold site of Al, with 6 O at 1.83 to 2.03 Å. One O lies 0.95 Å from a 4-fold site of O, with 1 Ge at 1.84 Å, 3 O at 1.85 to 2.32 Å and 2 Al at 1.90 to 2.02 Å. Those two atoms are 1.84 Å apart.", "atoms_as_element_x_y_z_spin": ["O -0.56 -0.51 -0.29 0.43", "Ge 1.11 -0.05 -0.92 -0.01", "O 2.75 0.10 -1.70 0.00", "O -0.55 0.56 1.22 0.51", "O 0.21 1.39 -1.68 0.00", "O 0.49 -1.55 -1.89 0.03", "Al -1.25 -1.32 1.27 -0.01", "O 1.79 -1.25 0.44 0.00", "Al -1.28 1.38 -0.30 -0.01", "O 1.80 1.25 0.47 0.00", "O -2.13 0.17 -1.85 0.01", "O -0.53 -2.90 0.48 0.00", "Al -1.29 -1.34 -2.55 0.00"]}, "spin_on_all_atoms_by_element": {"HSE06": {"Al": -0.01, "Ge": -0.01, "O": 1.02}, "DD-PBE0": {"Al": -0.02, "Ge": -0.01, "O": 1.02}, "r²SCAN": {"Al": -0.01, "Ge": -0.01, "O": 1.02}, "PBEsol": {"Al": 0.0, "Ge": 0.0, "O": 1.0}}, "isotopes": {"¹⁷O": {"I": "5/2", "γ/2π_MHz/T": -5.774, "Q_barn": -0.0256, "natural_abundance_percent": 0.038, "tests_on_radicals": {"with s-like spin": {"all_electron_a_in_HSE06_MHz": -275, "VASP's_error_percent": {"HSE06": 3, "r²SCAN": 15, "PBEsol": 6}}, "with pure p spin": {"all_electron_a_in_HSE06_MHz": -58.8, "VASP's_error_percent": {"HSE06": 5, "r²SCAN": 69, "PBEsol": 19}}, "VASP's_error_in_b_in_HSE06_percent": 2}}, "⁷³Ge": {"I": "9/2", "γ/2π_MHz/T": -1.49, "Q_barn": -0.19, "natural_abundance_percent": 7.73, "tests_on_radicals": {"with s-like spin": {"all_electron_a_in_HSE06_MHz": -209, "VASP's_error_percent": {"HSE06": -3, "r²SCAN": -4, "PBEsol": 0}}, "with pure p spin": {"all_electron_a_in_HSE06_MHz": -60.2, "VASP's_error_percent": {"HSE06": -12, "r²SCAN": -18, "PBEsol": 1}}, "VASP's_error_in_b_in_HSE06_percent": -1}}, "²⁷Al": {"I": "5/2", "γ/2π_MHz/T": 11.103, "Q_barn": 0.1466, "natural_abundance_percent": 100.0, "tests_on_radicals": {"with s-like spin": {"all_electron_a_in_HSE06_MHz": 640, "VASP's_error_percent": {"HSE06": -1, "r²SCAN": -5, "PBEsol": 0}}, "with pure p spin": {"all_electron_a_in_HSE06_MHz": -118, "VASP's_error_percent": {"HSE06": 4, "r²SCAN": 11, "PBEsol": -4}}, "VASP's_error_in_b_in_HSE06_percent": 0}}}, "about_the_shells": "No symmetry was imposed on the runs. The approximate point group has those of the crystal's operations that keep the nearby atoms within 0.07 Å (0.2 Å in a flexible network, if its bonds match), and the main spins and their couplings within 15%, in HSE06 or on a mesh if one was run. Spins and tensors are averaged over it, since the supercell and its k-point often have less symmetry than the defect. Where they split like nuclei by more than that, the group found is too low. A shell is the nuclei of one element that lie about as far from the defect's middle and whose principal values match within about 5% of the largest, by symmetry or by chance. Its values are their mean, and its place, neighbours and axis are those of one of them. Only the defect's own atoms, those with the most spin and the most strongly coupled are given, and none that lies nearly as close to the defect's image in the next cell. The values are for one frozen structure, whose spin can be gathered on fewer atoms than ESR finds. A real centre that hops or tunnels between like distortions shows their average, and one on another of the host's sites may differ.", "approximate_point_group": "C1", "shells": [{"nucleus": "¹⁷O", "count": 1, "role": "the defect's own and the one with the most spin in HSE06", "place_Å": "-0.55 0.56 1.22", "neighbours": "1 O at 1.85 Å and 3 Al at 1.85 to 2.01 Å", "spin_on_each_atom": {"HSE06": 0.514, "DD-PBE0": 0.523, "r²SCAN": 0.502, "PBEsol": 0.477}, "spin_in_its_sphere_in_HSE06": {"s": 0.011, "p": 0.457}, "isotropic_a_MHz": {"HSE06": -58.6, "DD-PBE0": -63.3, "r²SCAN": -86.6, "PBEsol": -43.9}, "core's_part_of_a_in_HSE06_MHz": 77.7, "axial_b_MHz": {"HSE06": -91.5, "DD-PBE0": -93.4, "r²SCAN": -89.9, "PBEsol": -83.1}, "principal_values_in_HSE06_MHz": [-242, 33.2, 32.6], "axis_of_b_in_HSE06": "-0.02 0.58 0.81", "quadrupole_coupling_eQVzz/h_MHz": {"HSE06": -6.63, "DD-PBE0": -6.87, "r²SCAN": -6.36, "PBEsol": -5.72}, "η_in_HSE06": 0.5}, {"nucleus": "¹⁷O", "count": 1, "role": "the defect's own", "place_Å": "-0.56 -0.51 -0.29", "from_the_nearest_atom_with_the_most_spin_Å": 1.85, "neighbours": "1 Ge at 1.84 Å, 1 O at 1.85 Å and 2 Al at 1.90 to 2.02 Å", "spin_on_each_atom": {"HSE06": 0.429, "DD-PBE0": 0.431, "r²SCAN": 0.425, "PBEsol": 0.415}, "spin_in_its_sphere_in_HSE06": {"s": 0.011, "p": 0.383}, "isotropic_a_MHz": {"HSE06": -68.5, "DD-PBE0": -74.1, "r²SCAN": -87.9, "PBEsol": -51.2}, "core's_part_of_a_in_HSE06_MHz": 66.1, "axial_b_MHz": {"HSE06": -77.3, "DD-PBE0": -77.9, "r²SCAN": -76.6, "PBEsol": -72.6}, "principal_values_in_HSE06_MHz": [-223, 9.64, 7.95], "axis_of_b_in_HSE06": "0.01 0.57 0.82", "quadrupole_coupling_eQVzz/h_MHz": {"HSE06": 5.08, "DD-PBE0": 5.12, "r²SCAN": 5.03, "PBEsol": 4.8}, "η_in_HSE06": 0.35}, {"nucleus": "⁷³Ge", "count": 1, "role": "the defect's own", "place_Å": "1.11 -0.05 -0.92", "from_the_nearest_atom_with_the_most_spin_Å": 2.77, "neighbours": "6 O at 1.83 to 2.03 Å", "spin_on_each_atom": {"HSE06": -0.006, "DD-PBE0": -0.006, "r²SCAN": -0.006, "PBEsol": -0.004}, "spin_in_its_sphere_in_HSE06": {"s": -0.003, "p": -0.004, "d": -0.001}, "isotropic_a_MHz": {"HSE06": 8.64, "DD-PBE0": 8.9, "r²SCAN": 9.3, "PBEsol": 8.59}, "axial_b_MHz": {"HSE06": 0.22, "DD-PBE0": 0.24, "r²SCAN": 0.24, "PBEsol": 0.18}, "principal_values_in_HSE06_MHz": [9.08, 8.45, 8.38], "axis_of_b_in_HSE06": "0.83 0.24 -0.50", "quadrupole_coupling_eQVzz/h_MHz": {"HSE06": 32.0, "DD-PBE0": 32.7, "r²SCAN": 30.3, "PBEsol": 29.4}, "η_in_HSE06": 0.84}, {"nucleus": "¹⁷O", "count": 1, "place_Å": "0.47 1.60 2.81", "from_the_nearest_atom_with_the_most_spin_Å": 2.16, "neighbours": "4 Al at 1.82 to 1.99 Å", "spin_on_each_atom": {"HSE06": 0.043, "DD-PBE0": 0.041, "r²SCAN": 0.048, "PBEsol": 0.054}, "spin_in_its_sphere_in_HSE06": {"s": 0.004, "p": 0.036}, "isotropic_a_MHz": {"HSE06": -30.0, "DD-PBE0": -30.2, "r²SCAN": -33.0, "PBEsol": -30.0}, "core's_part_of_a_in_HSE06_MHz": 5.91, "axial_b_MHz": {"HSE06": -7.9, "DD-PBE0": -7.59, "r²SCAN": -8.78, "PBEsol": -9.28}, "principal_values_in_HSE06_MHz": [-45.8, -22.1, -22.0], "axis_of_b_in_HSE06": "0.66 0.39 0.64", "quadrupole_coupling_eQVzz/h_MHz": {"HSE06": 2.08, "DD-PBE0": 2.12, "r²SCAN": 1.97, "PBEsol": 1.82}, "η_in_HSE06": 0.72}, {"nucleus": "¹⁷O", "count": 1, "place_Å": "0.49 -1.55 -1.89", "from_the_nearest_atom_with_the_most_spin_Å": 3.89, "neighbours": "3 Al at 1.83 to 2.03 Å and 1 Ge at 1.88 Å", "spin_on_each_atom": {"HSE06": 0.031, "DD-PBE0": 0.029, "r²SCAN": 0.036, "PBEsol": 0.041}, "spin_in_its_sphere_in_HSE06": {"s": 0.003, "p": 0.026}, "isotropic_a_MHz": {"HSE06": -22.6, "DD-PBE0": -22.2, "r²SCAN": -25.4, "PBEsol": -24.3}, "core's_part_of_a_in_HSE06_MHz": 4.29, "axial_b_MHz": {"HSE06": -5.98, "DD-PBE0": -5.66, "r²SCAN": -6.72, "PBEsol": -7.3}, "principal_values_in_HSE06_MHz": [-34.5, -16.7, -16.5], "axis_of_b_in_HSE06": "0.68 -0.39 -0.62", "quadrupole_coupling_eQVzz/h_MHz": {"HSE06": -3.64, "DD-PBE0": -3.68, "r²SCAN": -3.58, "PBEsol": -3.42}, "η_in_HSE06": 0.94}, {"nucleus": "²⁷Al", "count": 1, "place_Å": "-1.28 1.38 -0.30", "from_the_nearest_atom_with_the_most_spin_Å": 1.87, "neighbours": "7 O at 1.85 to 2.15 Å", "spin_on_each_atom": {"HSE06": -0.008, "DD-PBE0": -0.009, "r²SCAN": -0.007, "PBEsol": -0.004}, "spin_in_its_sphere_in_HSE06": {"s": -0.003, "p": -0.004, "d": -0.001}, "isotropic_a_MHz": {"HSE06": -29.6, "DD-PBE0": -32.2, "r²SCAN": -25.2, "PBEsol": -21.3}, "axial_b_MHz": {"HSE06": 0.96, "DD-PBE0": 0.97, "r²SCAN": 0.86, "PBEsol": 0.95}, "principal_values_in_HSE06_MHz": [-31.1, -30.0, -27.6], "axis_of_b_in_HSE06": "0.33 -0.14 0.93", "quadrupole_coupling_eQVzz/h_MHz": {"HSE06": 2.36, "DD-PBE0": 2.38, "r²SCAN": 2.28, "PBEsol": 2.27}, "η_in_HSE06": 0.14}, {"nucleus": "²⁷Al", "count": 1, "place_Å": "-1.25 -1.32 1.27", "from_the_nearest_atom_with_the_most_spin_Å": 2.01, "neighbours": "7 O at 1.87 to 2.12 Å", "spin_on_each_atom": {"HSE06": -0.007, "DD-PBE0": -0.008, "r²SCAN": -0.006, "PBEsol": -0.004}, "spin_in_its_sphere_in_HSE06": {"s": -0.003, "p": -0.003, "d": -0.001}, "isotropic_a_MHz": {"HSE06": -28.5, "DD-PBE0": -31.1, "r²SCAN": -23.8, "PBEsol": -19.9}, "axial_b_MHz": {"HSE06": -0.74, "DD-PBE0": -0.68, "r²SCAN": -0.76, "PBEsol": -0.95}, "principal_values_in_HSE06_MHz": [-30.0, -28.2, -27.3], "axis_of_b_in_HSE06": "0.95 -0.18 0.23", "quadrupole_coupling_eQVzz/h_MHz": {"HSE06": -2.27, "DD-PBE0": -2.32, "r²SCAN": -2.17, "PBEsol": -2.07}, "η_in_HSE06": 0.58}, {"nucleus": "²⁷Al", "count": 1, "place_Å": "1.09 0.10 1.93", "from_the_nearest_atom_with_the_most_spin_Å": 1.85, "neighbours": "6 O at 1.82 to 2.13 Å", "spin_on_each_atom": {"HSE06": -0.005, "DD-PBE0": -0.005, "r²SCAN": -0.005, "PBEsol": -0.004}, "spin_in_its_sphere_in_HSE06": {"s": -0.002, "p": -0.003, "d": -0.001}, "isotropic_a_MHz": {"HSE06": -14.1, "DD-PBE0": -14.7, "r²SCAN": -14.4, "PBEsol": -13.4}, "axial_b_MHz": {"HSE06": 0.83, "DD-PBE0": 0.81, "r²SCAN": 0.75, "PBEsol": 0.82}, "principal_values_in_HSE06_MHz": [-15.1, -14.6, -12.4], "axis_of_b_in_HSE06": "0.92 -0.22 0.33", "quadrupole_coupling_eQVzz/h_MHz": {"HSE06": -9.03, "DD-PBE0": -9.07, "r²SCAN": -8.75, "PBEsol": -8.87}, "η_in_HSE06": 0.88}], "agreement_between_methods": {"about": "Each is against HSE06. The overlap is 1 − Σ|s − s′|/Σ(|s| + |s′|) over all atoms, and is 1 where their spins are the same. The counts and the mean are over the shells above that have a principal value of 5 MHz or more in HSE06, and the mean is of the changes' sizes, in the principal value whose axis lies nearest to that of HSE06's largest.", "DD-PBE0": {"overlap_of_the_atoms'_spins": 0.99, "shells_with_the_same_sign_of_a": "8 of 8", "same_strongest_shell": true, "mean_change_in_the_largest_principal_value_percent": 4}, "r²SCAN": {"overlap_of_the_atoms'_spins": 0.98, "shells_with_the_same_sign_of_a": "8 of 8", "same_strongest_shell": true, "mean_change_in_the_largest_principal_value_percent": 10}, "PBEsol": {"overlap_of_the_atoms'_spins": 0.95, "shells_with_the_same_sign_of_a": "8 of 8", "same_strongest_shell": true, "mean_change_in_the_largest_principal_value_percent": 13}}, "host_crystal": {"space_group": "R-3c", "primitive_cell_Å": ["-4.7596 0.0000 0.0000", "2.3798 -4.1219 0.0000", "-2.3798 1.3740 4.3321"], "supercell_matrix": [[-2, -3, -1], [0, 2, -1], [3, 0, -1]], "nearest_image_Å": 12.7}, "run_times": ["a rough start in PBEsol or PBEsol+U, an HSE06 relaxation, and the couplings in HSE06 and then in the three other methods, in VASP (191 atoms): 2,651 s on 16 vCPUs (Intel Xeon)."]}